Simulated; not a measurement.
{"reaction": "InH3 + HF → InH2F + H2", "what": "Exchange of H in indium trihydride with HF, in the gas", "about": "Each species is calculated as one uncharged molecule in vacuum, in its lowest form found, whatever its form in a real solid, liquid or vapour. Molecules are chosen to fill series, and some have never been made.", "series": ["Exchange of H in MH3 with HF, in the gas", "Exchange of X in InX3 with HF, in the gas", "Exchange of H in InH3 with a co-reactant, in the gas"], "method": {"program": "The DFT code, in Gaussian basis sets, with all electrons and scalar relativity (X2C).", "structures": "Shapes, conformers and spins were searched with the learned potential OrbMol-v2. The lowest few of each spin were then relaxed in PBE0-D3(BJ), which also gave the harmonic vibrations. That used x2c-TZVPPall on C and H, and the energies' basis on other atoms.", "energies": "Single points on those structures, each with a search for lower electronic states, in x2c-TZVPPall (quadruple zeta from K on) with added diffuse functions, and with no counterpoise correction. Open shells are unrestricted, and so is a singlet where that lowers it. Each species has the spin that is lowest in ωB97M-V, which is the main method. ωB97M(2) is a double hybrid.", "CCSD(T)": "On restricted Hartree–Fock orbitals, in x2c-TZVPPall, plus MP2's change on going to x2c-QZVPPall with added diffuse functions. Hf to Hg instead have cc-pwCVTZ-PP and cc-pwCVQZ-PP, with core potentials. The valence is correlated, with any shells just under it, and the rest is frozen. It isn't extrapolated to a complete basis.", "thermal_terms": "An ideal gas at 1 bar, of rigid rotors with PBE0-D3(BJ)'s unscaled harmonic vibrations. The entropy of modes under about 100 cm⁻¹ is damped by Grimme's formula. Only one conformer counts, so entropies and free energies of floppy molecules are rough. All the methods share these terms, and the spin–orbit shift.", "charges_and_bond_orders": "Intrinsic charges and spin populations come from the DFT code's own form of intrinsic atomic orbitals, and bond orders are Wiberg–Mayer indices in similar orbitals.", "spin_orbit_coupling": "Its shift is that of self-consistent two-component PBE0, in a triple-zeta basis with spin–orbit core potentials on heavy atoms. A light degenerate radical has its first-order lowering instead, and a free F, Cl or Br atom has its hydride's shift plus that lowering (an atom's from the DFT code's built-in PBE atom)."}, "check_against_measurements": "This reaction counts as unchecked, as the check had too few cases like it. On 30 measured exchange enthalpies (nearly all the mean, per ligand, of replacing all of a centre's halides, methyls or hydrides with HF or water), ωB97M-V is off by a mean of 5 kJ/mol (11%), and passes the marks that were set beforehand.", "check_of_the_search": "Of 139 random reactions that were searched again, with 2.5 times the effort and other random starts, 0 of 263 species and 2 of 32 saddles came out over 4 kJ/mol lower. The largest fall in a barrier was 41 kJ/mol (13%). The reaction enthalpies moved by a mean of 0.1 kJ/mol (0.04%). That leaves out 1 whose repeat hadn't ended.", "products_less_reactants": {"enthalpy_at_298_K_kJ_per_mol": {"ωB97M-V": -64.6, "PBE0-D3(BJ)": -59.3, "r²SCAN-D4": -76.6, "ωB97M(2)": -66.9, "CCSD(T)": -63.2}, "agreement": "The 5 values agree on its sign. They span 17 kJ/mol, or 27% of ωB97M-V's.", "its_parts_kJ_per_mol": {"ωB97M-V electronic energy": -59.0, "spin–orbit shift": 0.4, "PBE0-D3(BJ) zero-point energy": -6.9, "heating to 298 K": 1.0}, "PBE0-D3(BJ)_entropy_at_298_K_J_per_mol_K": -7, "ωB97M-V_Gibbs_energy_at_1_bar_kJ_per_mol": {"298 K": -62, "500 K": -61, "700 K": -61}, "D3(BJ)_dispersion's_part_of_PBE0's_value_kJ_per_mol": -0.2}, "barrier": {"path": "One step, in the reactant's spin, in which one molecule of the co-reactant binds to the centre, and passes a hydrogen to the leaving ligand's donor atom. No other mechanism was searched, and one may be faster. Any complex of the two reactants isn't calculated here. Where a Lewis acid meets a base such as NH3 or H2O, the barrier from their complex can be higher by 100 kJ/mol or more.", "search": "It's the lowest found in 16 tries with the learned potential OrbMol-v2, refined in PBE0-D3(BJ). It was followed downhill to both sides in PBE0-D3(BJ) too.", "check_against_measurements": "This kind of step is unchecked, as the check had no such case. A check on 9 measured activation energies (of β-hydride elimination from alkyls of B, Al and Ga, and of the decay of SiH4, Si2H6 and GeH4) missed its marks, as only 5 gave a saddle in PBE0. With ωB97M-V added for such saddles, 9 of the same cases give one, and ωB97M-V is off by a mean of 10 kJ/mol (6.3%), and most on Si2H6, whose saddle lies under its products. Its changes between like molecules are 83% off, and too few are clear for a verdict.", "from_the_separate_reactants_to_the_saddle_without_tunnelling": {"enthalpy_at_298_K_kJ_per_mol": {"ωB97M-V": 11.9, "PBE0-D3(BJ)": 6.1, "r²SCAN-D4": -11.1, "ωB97M(2)": 13.1, "CCSD(T)": 19.2}, "agreement": "The 5 values disagree on its sign. They span 30 kJ/mol, or 255% of ωB97M-V's.", "its_parts_kJ_per_mol": {"ωB97M-V electronic energy": 15.5, "spin–orbit shift": 0.4, "PBE0-D3(BJ) zero-point energy": 2.4, "heating to 298 K": -6.5}, "PBE0-D3(BJ)_entropy_at_298_K_J_per_mol_K": -121, "ωB97M-V_Gibbs_energy_at_1_bar_kJ_per_mol": {"298 K": 48, "500 K": 73, "700 K": 98}, "D3(BJ)_dispersion's_part_of_PBE0's_value_kJ_per_mol": -2.7}, "saddle_in_PBE0-D3(BJ)": {"imaginary_wavenumber_cm⁻¹": 996, "breaking": [{"bond": "F–H", "length_Å": 1.201, "order": 0.32}, {"bond": "In–H", "length_Å": 1.982, "order": 0.4}], "forming": [{"bond": "H–H", "length_Å": 1.003, "order": 0.44}, {"bond": "In–F", "length_Å": 2.207, "order": 0.3}], "moving_hydrogen's_intrinsic_charge_e": 0.29, "centre's_intrinsic_charge_e": 0.81, "atoms_Å": "In 0.000 0.000 0.000; H -0.815 -1.000 -1.107; H 1.906 -0.542 0.038; H -0.331 0.878 1.418; F 1.456 1.185 -1.160; H 1.936 0.260 -0.564"}}, "rates": {"method": "Transition-state theory for this one path, with no tunnelling or recrossing, for a free precursor molecule in 100 Pa of the co-reactant. It's capped where the step or its reverse would outrun the collisions of hard spheres 5 Å across. Where the two bind by over about 90 kJ/mol, most of the precursor can be held as their complex, and reacts more slowly than this. It's the forward rate alone, in the high-pressure limit, so a small molecule at a reactor's pressure can be far slower, and a surface far faster. The rates aren't checked against measurements, and an error of 10 kJ/mol changes one 8-fold at 300 °C. The methods share their entropies, whose error can be tenfold too, and isn't in the spread.", "200 °C": {"log10_of_the_rate_per_s": {"ωB97M-V": 2.3, "PBE0-D3(BJ)": 3.0, "r²SCAN-D4": 4.9, "ωB97M(2)": 2.2, "CCSD(T)": 1.5}, "spread_across_methods_in_powers_of_ten": 3.3, "in_ωB97M-V": {"set_by": "the saddle", "ΔH_kJ_per_mol": 10, "log10_of_the_prefactor_of_exp(−ΔH/RT)_per_s": 3.5}}, "300 °C": {"log10_of_the_rate_per_s": {"ωB97M-V": 2.6, "PBE0-D3(BJ)": 3.1, "r²SCAN-D4": 4.7, "ωB97M(2)": 2.5, "CCSD(T)": 1.9}, "spread_across_methods_in_powers_of_ten": 2.8, "in_ωB97M-V": {"set_by": "the saddle", "ΔH_kJ_per_mol": 10, "log10_of_the_prefactor_of_exp(−ΔH/RT)_per_s": 3.5}}, "400 °C": {"log10_of_the_rate_per_s": {"ωB97M-V": 2.8, "PBE0-D3(BJ)": 3.3, "r²SCAN-D4": 4.6, "ωB97M(2)": 2.7, "CCSD(T)": 2.2}, "spread_across_methods_in_powers_of_ten": 2.4, "in_ωB97M-V": {"set_by": "the saddle", "ΔH_kJ_per_mol": 10, "log10_of_the_prefactor_of_exp(−ΔH/RT)_per_s": 3.6}}}, "species": [{"species": "InH3", "name": "indium trihydride", "formula": "H3In", "spin": "singlet", "starts_relaxed": {"by the learned potential": 16, "by DFT, until clearly higher": 3}, "in_PBE0-D3(BJ)": {"bonds_to_the_centre": [{"ligand": "H", "count": 3, "distances_Å": {"In–H": 1.725}, "bond_order": 0.94, "relaxed_force_constant_N_per_m": 189, "ligand's_intrinsic_charge_e": -0.18}], "angles_degrees": {"H–In–H": [120]}, "centre's_charge_e": {"intrinsic": 0.55, "Bader": 1.1}, "dipole_moment_D": 0.0, "highest_filled_level_eV": -8.17, "orbital_gap_eV": 6.27, "zero_point_energy_kJ_per_mol": 43.5, "entropy_at_298_K_J_per_mol_K": 229, "strongest_harmonic_infrared_bands_[cm⁻¹,km/mol]": [[603, 333], [622, 185], [1812, 604]], "atoms_Å": "In 0.000 0.000 0.000; H -1.164 -0.651 -1.095; H 1.631 -0.562 -0.040; H -0.467 1.212 1.135"}}, {"species": "HF", "name": "hydrogen fluoride", "formula": "HF", "smiles": "F", "spin": "singlet"}, {"species": "InH2F", "name": "fluorodihydridoindium", "formula": "H2FIn", "spin": "singlet", "starts_relaxed": {"by the learned potential": 16, "by DFT, until clearly higher": 3}, "in_PBE0-D3(BJ)": {"bonds_to_the_centre": [{"ligand": "H", "count": 2, "distances_Å": {"In–H": 1.703}, "bond_order": 0.92, "relaxed_force_constant_N_per_m": 204, "ligand's_intrinsic_charge_e": -0.17}, {"ligand": "F", "count": 1, "distances_Å": {"In–F": 1.962}, "bond_order": 0.62, "relaxed_force_constant_N_per_m": 310, "ligand's_intrinsic_charge_e": -0.63}], "angles_degrees": {"F–In–H": [110], "H–In–H": [139]}, "centre's_charge_e": {"intrinsic": 0.98, "Bader": 1.38}, "dipole_moment_D": 3.13, "highest_filled_level_eV": -8.77, "orbital_gap_eV": 6.9, "zero_point_energy_kJ_per_mol": 35.0, "entropy_at_298_K_J_per_mol_K": 265, "strongest_harmonic_infrared_bands_[cm⁻¹,km/mol]": [[406, 53], [536, 206], [559, 119], [1871, 24], [1885, 226]], "atoms_Å": "In 0.000 0.000 0.000; H 0.078 0.951 -1.411; H 0.984 -0.446 1.317; F -1.767 -0.838 0.156"}}, {"species": "H2", "name": "hydrogen", "formula": "H2", "smiles": "[H][H]", "spin": "singlet"}], "run_times": ["search over shapes, conformers and spins, with the learned potential OrbMol-v2, 4 runs (2 to 4 atoms): 10 to 19 s each on 4 vCPUs (AMD EPYC).", "PBE0-D3(BJ) relaxations and vibrations, in the DFT code, 4 runs (2 to 4 atoms): 3 to 74 s each on 4 vCPUs (AMD EPYC).", "single points in four functionals, with PBE0's charges and bond orders, in the DFT code, 5 runs (2 to 6 atoms): 9 to 50 s each on 4 vCPUs (AMD EPYC).", "PBE0 single points without and with spin–orbit coupling, in the DFT code, 5 runs (2 to 6 atoms): 3 to 9 s each on 4 vCPUs (AMD EPYC).", "CCSD(T) in a triple-zeta basis, and MP2 in a quadruple-zeta one, in the DFT code, 4 runs (2 to 4 atoms): 3 to 9 s each on 4 vCPUs (AMD EPYC).", "search for the saddle point, with the learned potential OrbMol-v2 (6 atoms): 46 s on 4 vCPUs (AMD EPYC).", "PBE0-D3(BJ) saddle search and vibrations, in the DFT code (6 atoms): 88 s on 4 vCPUs (AMD EPYC).", "CCSD(T) in a triple-zeta basis, and MP2 in a quadruple-zeta one, in the DFT code (6 atoms): 16 s on 8 vCPUs (AMD EPYC)."]}